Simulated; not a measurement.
{"formula": "HfTa2Pd9", "space_group": "I4/mmm", "property": "relaxed structure and formation energy", "method": {"name": "r²SCAN", "program": "dft", "known_error": "On alloys and other crystals with few anions or none in our tests, it missed measured formation enthalpies by 0.05 eV per atom and volumes by 1.5% on average. Its competing phases and elements may have used any of our builds. Put on one zero, their energies agreed within 0.13 meV per atom in nine of ten, but about one magnetic run in fifty ended in another state."}, "notes": ["A learned potential took the relaxation's first steps, and DFT finished it. No distortion of lower symmetry was looked for, except any that an order of spins or orbitals brings, so the crystal may be unstable against one.", "The values with spin–orbit coupling rest on a further run, with no atom moved. All the others leave it out.", "The hull is built from a list of measured and predicted phases of these elements, in the same method. Most of those were relaxed by a learned potential and then loosely by DFT, which in a few left the potential's cell as it was.", "In our tests the cohesive energies of 22 transition metals missed by 0.4 eV per atom on average, and a compound carries its elements' errors in proportion.", "The states at the Fermi level are averaged over about 0.1 eV.", "A label such as Pd1 counts that element's sites, in the structure's order.", "The formation energy is relative to hcp Hf, bcc Ta and fcc Pd (ferromagnetic in r²SCAN, unlike the real metal; the moments lower that metal by about 10 meV per Pd atom).", "Our list of phases has no other structure of this formula, so none was compared."], "structure": {"cell": {"a": 3.918, "c": 24.099}, "sites": [["Hf", "2a", 0, 0, 0], ["Ta", "4e", 0, 0, 0.3333], ["Pd", "2b", 0, 0, 0.5], ["Pd", "4d", 0, 0.5, 0.25], ["Pd", "4e", 0, 0, 0.1681], ["Pd", "8g", 0, 0.5, 0.0863]], "relaxed_in": "r²SCAN", "before_relaxation": {"source": "a calculated one, made by putting other elements into a structure from the Materials Project or the Crystallography Open Database and relaxing it with the learned potential PET-OMat", "space_group": "I4/mmm", "cell": {"a": 3.951, "c": 24.25}, "sites": [["Hf", "2a", 0, 0, 0], ["Ta", "4e", 0, 0, 0.3334], ["Pd", "2b", 0, 0, 0.5], ["Pd", "4d", 0, 0.5, 0.25], ["Pd", "4e", 0, 0, 0.1676], ["Pd", "8g", 0, 0.5, 0.0859]]}}, "values": {"formation_energy_eV_per_atom": -0.596, "energy_above_hull_meV_per_atom": 19, "cohesive_energy_eV_per_atom": 5.53, "band_gap_eV": 0.0, "states_at_fermi_level_per_eV_per_atom": 0.31, "unenhanced_sommerfeld_coefficient_mJ_per_K2_per_mol_of_atoms": 0.74, "density_g_per_cm3": 13.45, "volume_Å3_per_atom": 15.41, "magnetic_order": "none", "formation_energy_with_spin_orbit_eV_per_atom": -0.597, "band_gap_with_spin_orbit_eV": 0.0, "states_at_fermi_level_with_spin_orbit_per_eV_per_atom": 0.32, "dimensions_of_bonding": 3, "is_polar": false, "nearest_neighbours_Å": {"Ta–Pd": 2.76, "Hf–Pd": 2.77, "Pd–Pd": 2.77}, "neighbours": {"Hf": "12 Pd (4 at 2.77 and 8 at 2.86 Å) [cuboctahedron]", "Ta": "12 Pd (4 at 2.76, 4 at 2.77 and 4 at 2.80 Å) [cuboctahedron]", "Pd1": "4 Hf at 2.77 Å and 8 Pd at 2.86 Å [cuboctahedron]", "Pd2": "8 Pd (4 at 2.77 and 4 at 2.78 Å) and 4 Ta at 2.80 Å [cuboctahedron]", "Pd3": "4 Ta at 2.77 Å and 8 Pd at 2.78 Å [cuboctahedron]", "Pd4": "2 Ta at 2.76 Å, 8 Pd (4 at 2.77, 2 at 2.78 and 2 at 2.86 Å) and 2 Hf at 2.86 Å [cuboctahedron]"}, "shortest_distances_of_other_pairs_Å": {"Hf–Hf": 3.92, "Ta–Ta": 3.92}, "lowest_mixture_of_other_formulas": [{"formula": "TaPd3", "space_group": "I4/mmm", "share_of_atoms": 0.667, "formation_energy_eV_per_atom": -0.481, "structure_is_from": "the Materials Project"}, {"formula": "HfPd3", "space_group": "P6_3/mmc", "share_of_atoms": 0.333, "formation_energy_eV_per_atom": -0.881, "structure_is_from": "the Materials Project"}], "energy_above_that_mixture_meV_per_atom": 19}, "notes_on_the_results": {"notes": ["No lower state came from starting with parallel or opposed spins."]}, "run_times": {"relaxation_and_ground_state": ["The learned potential PET-MAD, first guess at the structure, which DFT may not use (12 atoms): 13 s on 4 vCPUs (AMD EPYC).", "r²SCAN single point, 8 runs (12 atoms): from 9 s (49 k-points, spin-polarised) to 25 s (243 k-points, spin-polarised, light settings) on 4 vCPUs (AMD EPYC), summing to 2.2 min.", "r²SCAN single point, 4 runs (24 atoms, 100 k-points, spin-polarised, light settings): 14 to 23 s each on 16 vCPUs (AMD EPYC), summing to 81 s.", "r²SCAN relaxation (12 atoms, 200 k-points, 5 steps): 11 s on 16 vCPUs (AMD EPYC).", "r²SCAN single point with band energies (12 atoms, 256 k-points, bands at 119 k-points): 13 s on 16 vCPUs (AMD EPYC).", "r²SCAN single point with density of states (12 atoms, 144 k-points, 1,152-point k-mesh for the density of states): 13 s on 16 vCPUs (AMD EPYC).", "r²SCAN+SOC single point with density of states (12 atoms, 144 k-points, 1,152-point k-mesh for the density of states): 35 s on 16 vCPUs (AMD EPYC).", "Together these used 50 vCPU-minutes."]}}